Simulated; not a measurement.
{"formula": "C15H13BrN2O", "space_group": "P2_1", "property": "refractive index and optical absorption", "method": {"name": "r²SCAN+rVV10 by independent particles, moved to HSE06's gap, without excitons, local fields, phonons or spin–orbit coupling", "program": "dft", "known_error": "In our tests on three crystals of molecules or rare-gas atoms the refractive index was 6 to 9% too high, partly because their relaxed cells are denser than the measured ones."}, "notes": ["Local fields, which are strong in a molecule or a molecular ion, would lower the index most along its bonds, and can halve the birefringence, though they hardly changed a carbonate's.", "The onsets rest on HSE06's gap, which is too narrow in such crystals, and leave out excitons, which lower a real edge and so take back much of that error, or reverse it. In our two tests, that gap lay 0.3 and 0.4 eV above the measured edge of absorption.", "Coordinates of k are in the reciprocal axes of the conventional cell.", "The remaining notes are on the crystal's structure and ground state.", "In a crystal of molecules, the gap in r²SCAN+rVV10 was typically 35 to 45% narrower than by G₀W₀ in our tests."], "structure": {"cell": {"a": 6.516, "b": 7.793, "c": 12.976, "beta": 97.6}, "sites": [["C", "2a", 0.0282, 0.0083, 0.3088], ["C", "2a", 0.0513, 0.4632, 0.3013], ["C", "2a", 0.0908, 0.3185, 0.8722], ["C", "2a", 0.1165, 0.8613, 0.1574], ["C", "2a", 0.1084, 0.5637, 0.3887], ["C", "2a", 0.1257, 0.3301, 0.1374], ["C", "2a", 0.1509, 0.2204, 0.9729], ["C", "2a", 0.1757, 0.9557, 0.2473], ["C", "2a", 0.1787, 0.4661, 0.72], ["C", "2a", 0.1904, 0.4329, 0.23], ["C", "2a", 0.238, 0.372, 0.8102], ["C", "2a", 0.307, 0.6315, 0.4045], ["C", "2a", 0.3222, 0.0901, 0.9613], ["C", "2a", 0.3909, 0.5, 0.249], ["C", "2a", 0.4499, 0.5998, 0.3362], ["H", "2a", -0.006, 0.2445, 0.1405], ["H", "2a", -0.0001, 0.5895, 0.4433], ["H", "2a", 0.017, 0.1439, 0.989], ["H", "2a", 0.1036, 0.9099, 0.7133], ["H", "2a", 0.0749, 0.0827, 0.3786], ["H", "2a", 0.2314, 0.8192, 0.1095], ["H", "2a", 0.2939, 0.5066, 0.6719], ["H", "2a", 0.3373, 0.9885, 0.2696], ["H", "2a", 0.3997, 0.3392, 0.8321], ["H", "2a", 0.3727, 0.5444, 0.0111], ["H", "2a", 0.3954, 0.1531, 0.6491], ["H", "2a", 0.449, 0.7444, 0.9617], ["H", "2a", 0.5008, 0.4719, 0.1954], ["O", "2a", 0.2775, 0.9527, 0.9159], ["N", "2a", 0.2188, 0.3387, 0.0569], ["N", "2a", 0.4847, 0.6318, -0.0002], ["Br", "2a", 0.3895, 0.7729, 0.5216]], "relaxed_in": "r²SCAN+rVV10", "starting_structure": "a measured one from the Crystallography Open Database"}, "values": {"refractive_index_at_long_wavelengths": 1.8, "electronic_permittivity": 3.23, "refractive_index_at_589_nm": 1.85, "refractive_index_at_589_nm_by_polarisation": {"along b": 1.74, "perpendicular to the bc plane": 1.85, "along c": 1.96}, "birefringence_at_long_wavelengths": 0.192, "birefringence_at_589_nm": 0.226, "abbe_number": 19, "onset_of_direct_absorption_at_1_per_μm_eV": 4.29, "onset_above_band_gap_eV": 0.09, "onset_of_direct_absorption_at_10_per_μm_eV": 4.29, "direct_absorption_at_589_nm_per_μm": 0, "efficiency_of_an_ideal_solar_cell_0.5_μm_thick_by_direct_absorption_percent": 0.0}, "ground_state": {"method": "r²SCAN+rVV10", "program": "dft", "energy_above_hull_meV_per_atom": 230, "magnetic_order": "none"}, "notes_on_the_results": {"notes": ["Every transition is moved up by 0.86 eV, which makes the least direct gap 4.29 eV, as in HSE06. The band gap in HSE06 is 4.21 eV, and without phonons nothing is absorbed between the two.", "The transition across r²SCAN+rVV10's least direct gap, at a point near k = (0.47, 0, −0.33), is weak: its Kane energy 2|p|²/m is 0.56 eV, as a mean over polarisations. The first transition at that point whose mean Kane energy is 1 eV or more lies 0.11 eV higher. But absorption is strong just above that gap, so the transition across the least direct gap doesn't describe the edge.", "The polarisations' onsets lie close together: their spread, from where one reaches 1 per μm to where all do, is 0.03 eV.", "Up to 11 eV, the mean ε₂, smoothed by 0.1 eV, has peaks of 4.4 at 4.4 eV, 5.8 at 6.2 eV, 1.7 at 7.3 eV and 1.7 at 9.2 eV.", "The remaining notes are on the crystal's structure and ground state.", "Its volume ends 7% smaller than in the measured structure from which it began. The calculation leaves out thermal and zero-point expansion."]}, "run_times": {"this_property": ["HSE06 single point with band energies (64 atoms, 12 k-points, bands at 8 k-points): 43 s on 32 vCPUs (AMD EPYC).", "r²SCAN+rVV10 single point with independent-particle optics (64 atoms, 30 k-points, 253 bands, k·p interpolation between the k-points): 68 s on 16 vCPUs (AMD EPYC).", "r²SCAN+rVV10 single point with independent-particle optics (64 atoms, 30 k-points, 1 k-point for the optics, 90 empty bands): 36 s on 16 vCPUs (AMD EPYC).", "Together these used 51 vCPU-minutes."]}}